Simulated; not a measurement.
{"formula": "CuPt2S4", "space_group": "P2/m", "property": "point defect", "of": {"defect": "N on S's site", "site": ["S", "4o", 0.2834, 0.2676, 0.2308]}, "method": {"name": "HSE06 supercell at one k-point, with the atoms held where r²SCAN left them after a search in PBEsol, and corrected for its size", "program": "VASP 6.6.1, with our DFT code for the band gap and the permittivities, and pydefect 0.10.1 for the correction", "known_error": "Only two deep acceptors' levels were checked, which were 0.06 and 0.13 eV deeper than measured."}, "notes": ["Charges from +1 to −1 were calculated, in a supercell of 56 atoms whose images lie 9.7 Å apart. There, at one mean-value k-point, away from Γ, VASP relaxed twelve defect structures with PBEsol, and then, with r²SCAN, the best at each charge that the defect held. A relaxation stops, often at its first step in the second functional, once it is predicted to gain under 4 meV more in the first or 8 meV in the second, and that gain is counted. One that runs out of steps may have up to 50 meV left. The size correction (after Kumagai and Oba) uses a static permittivity of 14 to 25 by axis. Of three sites it is on the one that is lowest at a charge of −1, by 0.27 and 0.53 eV in PBEsol. Its other charges were started only there, and on another site its levels may differ.", "Only the nearest neighbours are listed, so longer bonds may be left out.", "The remaining notes are on the crystal's structure and ground state.", "r²SCAN puts Cu's and Ag's filled d levels too high, so such a compound's gap is typically 0.6 to 1.1 eV too narrow, and can close."], "caution": "Some of these results are doubtful; see the notes after them.", "values": {"host_band_gap_eV": 0.9, "stable_charges": [0, -1], "transition_levels": [{"charges": "0/-1", "above_valence_band_eV": 0.19, "below_conduction_band_eV": 0.71}]}, "structure": {"cell": {"a": 6.23, "b": 6.931, "c": 6.417, "beta": 115.22}, "sites": [["Cu", "2m", 0.1612, 0, 0.3577], ["Pt", "1b", 0, 0.5, 0], ["Pt", "1h", 0.5, 0.5, 0.5], ["Pt", "2j", 0.5, 0.2484, 0], ["S", "2m", 0.2468, 0, 0.755], ["S", "2n", 0.2366, 0.5, 0.783], ["S", "4o", 0.2834, 0.2676, 0.2308]], "relaxed_in": "r²SCAN", "starting_structure": "a calculated one from the Materials Project"}, "ground_state": {"method": "r²SCAN", "program": "our DFT code", "energy_above_hull_meV_per_atom": 0, "magnetic_order": "none"}, "notes_on_the_results": {"notes": ["VASP then ran HSE06 on two of the defect's structures and on the perfect cell, with the atoms held. Those are the states that were stable in r²SCAN or might become so, and the hybrid hasn't tested any other charge. The valence-band top is the perfect cell's highest level, moved by r²SCAN's step from its k-point to the true top, and the gap of 0.9 eV is HSE06's by our DFT code. These values leave out spin–orbit coupling, which widens the ground state's gap by 0.07 eV.", "As the Fermi level rises through the gap, the defect's charge goes from 0 to −1. (0/−1) lies 0.19 eV above the valence-band top and 0.71 eV below the conduction-band bottom. No positive state was found to be stable in the gap.", "Counting from the valence-band top, the study from r²SCAN's energies, in the same gap, has (0/−1) shallow, about 0.033 eV from the valence-band top by a hydrogen-like model.", "At a charge of −1, it has 1 Cu at 1.97 Å and 3 Pt at 2.10 to 2.19 Å, where S had 1 Cu at 2.28 Å and 3 Pt at 2.33 to 2.39 Å. At a charge of 0, with one unpaired electron and 56% of the atoms' spin on one Cu and one N, it has 1 Cu at 1.93 Å and 3 Pt at 2.10 to 2.21 Å, where S had 1 Cu at 2.28 Å and 3 Pt at 2.33 to 2.39 Å.", "At a charge of 0, HSE06 leaves a force of 0.8 eV/Å, net of any in the perfect cell, on an atom, so that state might gain up to some tenths of an eV by relaxing."]}, "run_times": {"this_property": ["Our DFT code, r²SCAN single point (14 atoms, 40 k-points): 9 s on 4 vCPUs (AMD EPYC).", "Our DFT code, HSE06 single point with band energies (14 atoms, 72 k-points, bands at 6 k-points): 4.0 min on 16 vCPUs (AMD EPYC).", "Our DFT code, HSE06 single point (14 atoms, 72 k-points): 3.0 min on 16 vCPUs (AMD EPYC).", "Our DFT code, r²SCAN single point with band energies (14 atoms, 90 k-points, bands at 4 k-points): 18 s on 4 vCPUs (AMD EPYC).", "Our DFT code, r²SCAN DFPT Γ-point phonons, permittivity and Born charges with their ground state (14 atoms, 168 k-points, further k-points of its own for the field's response): 4.8 min on 16 vCPUs (AMD EPYC).", "pydefect, finite-size charge corrections, 13 runs: 2 to 3 s each on 4 vCPUs, summing to 32 s.", "Its runs, timed or not, include those on the perfect crystal, and the semilocal search for the defect's structures."]}}